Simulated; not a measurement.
{"formula": "CdAsP", "space_group": "I2_12_12_1", "property": "elastic stiffness", "method": {"name": "r²SCAN, from the stresses under strains of about 1% with the atoms relaxed, at 0 K", "program": "dft", "known_error": "In our tests of r²SCAN on semiconductors and insulators without moments, the bulk modulus was typically 6% from the measured one (167 crystals), and the shear modulus 4%, mostly too high (57)."}, "notes": ["The constants are the independent ones, in Voigt's notation, with x along a and y in the plane of a and b.", "The first three moduli are a polycrystal's, as Hill's means of Reuss's and Voigt's bounds, and they give the sound speeds and the Debye temperature. The hydrostatic bulk modulus is a single crystal's, in the limit of zero pressure. The minimum conductivity is Cahill's estimate of what vibrations alone would carry in the same solid fully disordered, at high temperature, and isn't the crystal's.", "An elastically stable crystal can still have unstable vibrations."], "caution": "Some of these results are doubtful; see the notes after them.", "values": {"bulk_modulus_GPa": 47.5, "shear_modulus_GPa": 25.2, "young_modulus_GPa": 64.2, "poisson_ratio": 0.28, "elastically_stable": true, "elastic_constants_GPa": {"C11": 101, "C12": 31.1, "C13": 39.6, "C22": 52.6, "C23": 41.1, "C33": 64.2, "C44": 37.8, "C55": 40.4, "C66": 33.3}, "density_g_per_cm3": 5.06, "hydrostatic_bulk_modulus_GPa": 46.0, "bulk_modulus_bounds_GPa": [46.0, 49.1], "shear_modulus_bounds_GPa": [20.9, 29.4], "universal_anisotropy_index": 2.1, "bulk_over_shear_modulus": 1.89, "young_moduli_along_x_y_z_GPa": [75.6, 25.9, 29.3], "linear_compressibilities_along_x_y_z_per_TPa": [4.03, 12.8, 4.89], "longitudinal_sound_speed_km_per_s": 4.0, "transverse_sound_speed_km_per_s": 2.23, "mean_sound_speed_km_per_s": 2.48, "debye_temperature_K": 257, "minimum_lattice_thermal_conductivity_W_per_m_K": 0.57}, "structure": {"cell": {"a": 4.594, "b": 7.627, "c": 8.175}, "sites": [["Cd", "4a", 0.1351, 0, 0.25], ["As", "4b", 0.25, 0.5579, 0], ["P", "4c", 0, 0.25, 0.6711]], "relaxed_in": "r²SCAN", "starting_structure": "a calculated one from the Materials Project"}, "ground_state": {"method": "r²SCAN", "program": "dft", "energy_above_hull_meV_per_atom": 30, "magnetic_order": "none"}, "notes_on_the_results": {"notes": ["The crystal is so anisotropic that its polycrystal's shear modulus, and what follows from that, is only a rough guide.", "The remaining notes are on the crystal's structure and ground state.", "At its size, the gap in r²SCAN is typically 20 to 40% too narrow, by our tests, and can be under half the real one."]}, "run_times": {"this_property": ["r²SCAN relaxation in a fixed cell for the elastic constants, 6 runs (6 atoms, 360 k-points): from 36 s (3 steps) to 1.9 min (4 steps) on 4 vCPUs (Intel Xeon), summing to 7.3 min.", "r²SCAN relaxation in a fixed cell for the elastic constants (6 atoms, 360 k-points, 4 steps): 18 s on 16 vCPUs (AMD EPYC).", "Together these used 34 vCPU-minutes."]}}